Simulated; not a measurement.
{"formula": "YRh4In3", "space_group": "P4/mmm", "property": "optical response and colour of a metal", "method": {"name": "r²SCAN", "program": "dft", "known_error": "In our tests on 21 metals, its reflectance near 633 nm missed the measured one by 4 percentage points in the median, but by 19 to 28 in copper, TiN and AuAl₂, and in an earlier test by 38 in VN."}, "notes": ["The spectrum is that of independent particles, without local fields or spin–orbit coupling. The free electrons' damping isn't calculated, but taken as 0.1 eV. The transitions between bands are smeared by 0.1 eV, and their lifetimes, which would smooth peaks and dips, are left out.", "A reflectance is a flat surface's at normal incidence, and the colour is that of its mirror reflection in daylight. They and ε are means over polarisations. The film is free-standing and has that mean ε, and the sunlight is AM1.5G. The sphere is far smaller than the wavelength, and a value for a range is a mean over photon energy.", "The lowest plasmon is taken as the first energy at which ε₁ rises through zero with an ε₂ under 2, or under 5 if that zero is sharp. The strongest peak of energy loss can lie far higher. Over 8 eV ε₁ often grazes zero, so the plasmon can be many eV wide, and another zero could have counted. Its energy hasn't been tested against measurement."], "caution": "The crystal's structure or ground state is in some doubt; see the notes after the results.", "structure": {"cell": {"a": 4.516, "c": 6.74}, "sites": [["Y", "1a", 0, 0, 0], ["Rh", "4i", 0, 0.5, 0.2624], ["In", "1b", 0, 0, 0.5], ["In", "1c", 0.5, 0.5, 0], ["In", "1d", 0.5, 0.5, 0.5]], "relaxed_in": "r²SCAN", "starting_structure": "a guess, made by putting other elements into another crystal's structure, and relaxing or resizing it with learned potentials"}, "values": {"unscreened_plasma_energy_of_free_electrons_eV": 3.29, "polarisation_of_plasmon_and_onset": "none, as they are those of the mean ε", "lowest_plasmon_eV": 12.6, "interband_onset_eV": null, "reflectance_percent": {"450 nm": 49, "550 nm": 50, "633 nm": 54, "650 nm": 55}, "permittivity_at_633_nm": {"ε1": 0.7, "ε2": 21}, "interband_ε2": {"0.5 eV": 55, "0.75 eV": 32, "1 eV": 24, "1.25 eV": 23, "1.5 eV": 23, "2 eV": 20, "3 eV": 13, "5 eV": 8.0}, "colour_CIELAB": {"L*": 77, "a*": 2, "b*": 2, "C*": 3}, "sunlight_absorbed_by_an_opaque_piece_percent": 47, "daylight_through_a_10_nm_film_percent": 24, "width_of_hyperbolic_range_eV": 0.0, "absorption_of_a_small_sphere_in_water_um2_per_um3": {"400 to 700 nm": 15, "700 to 1350 nm": 4.8}, "mean_interband_ε2_from_800_to_2500_nm": 31}, "ground_state": {"method": "r²SCAN", "program": "dft", "energy_above_hull_meV_per_atom": 0, "magnetic_order": "none"}, "notes_on_the_results": {"notes": ["The mean ε₁ first rises through zero at 0.38 eV, but with an ε₂ of 42 that is too damped to count as a plasmon. The lowest zero that is sharp, or has little loss, is the plasmon at 12.60 eV.", "Up to 8 eV, the mean ε₂ of the transitions between bands has a local peak of 65 at 0.6 eV. It is already over 1 at 0.3 eV, the lowest energy that is looked at, so no onset is given. A clear window, in which it stays under 1 just above the plasmon, is looked for only where the plasmon lies under 5 eV.", "At 633 nm, depending on the polarisation, it reflects 53% across c and 57% along c, a contrast of 4 points.", "The absorption of a small sphere of it in water has no strong, clear peak between 0.5 and 5 eV, but rises to 52 μm² per μm³ by 5 eV. The sphere's plasmon needs ε₁ near −3.5 and a small ε₂.", "From 2.02 eV to 3.63 eV, ε₁ is negative for one polarisation and positive for another, and that is the widest of several such stretches. But to count as hyperbolic it has to be larger in size than ε₂ in both, and no such range is 0.05 eV wide. Within that stretch it comes nearest at 2.44 eV, where ε is 2.5 + 17i across c and −2.3 + 17i along c.", "The remaining notes are on the crystal's structure and ground state.", "Learned potentials relaxed some other structures of this formula and put them higher, and DFT didn't calculate them, so one may still be lower."]}, "run_times": {"this_property": ["r²SCAN single point with independent-particle optics (8 atoms, 490 k-points, 245-point k-mesh for the optics, 128 bands, k·p interpolation between the k-points): 40 s on 4 vCPUs (AMD EPYC)."]}}